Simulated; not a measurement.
{"property": "migration barrier of a dopant or an impurity", "host": "ZnSe", "host_structure": "zinc-blende", "guest": "Pd", "defect": "interstitial Pd", "charge": 0, "unpaired_electrons": 0, "choice_of_charge": "A rough first look in r²SCAN tried the charges +2, +1 and 0. This one was taken as the lowest of those over part of the gap. It needn't be the stable one at a given Fermi level.", "definition": "The highest point of the lowest path that was found on which the guest can travel without end in at least one direction, counted from the defect's lowest form (a form is a relaxed local minimum), at a fixed charge and spin. As for diffusion in equilibrium, the path needn't pass through that form, though a guest that starts there has to get out of it first. The guest may take a host atom's site while that atom stays beside it (within 3.3 Å for the lowest form, unless the path has a lower one, and about 4.7 Å on the way, or 0.3 Å more in the larger cell). It leaves out the energy to form the defect, and any trapping at others.", "method": "Plane-wave PAW DFT in our DFT code, on the host's r²SCAN lattice, with the supercell fixed and all atoms free. Forms were relaxed from many starts and joined by climbing-image elastic bands, in r²SCAN at 420 eV, in 64 sites with 2×2×2 k-points. The search then went on from its low forms and hops in 128 sites with one mean-value k-point. In all it took 51 relaxations and 42 bands in r²SCAN. r²SCAN's barrier is from single points on the deciding structures, at 520 eV with 2×2×2 k-points. HSE06's adds to each of those the change from r²SCAN to HSE06 in the 64-site cell, where both relaxed the forms and the bands. HSE06 had no search of its own. The barrier has no spin polarisation. Single points at 420 eV, with the searches' k-points, then tested the lowest form and the highest saddle against r²SCAN's triplet and, if that lay under 2.5 eV above, against a start with opposite spins. Warnings about magnetism can come from those. There is no zero-point, thermal, spin–orbit or added dispersion term.", "known_errors": "Against measured barriers of interstitials, r²SCAN missed 13 in covalent semiconductors, mostly silicon, by 0.11 eV on average (at worst 0.75 too low); 5 of H, Li and He in TiO₂, SnO₂ and In₂O₃ by 0.42 eV on average (at worst 1.15 too low); and 10 loosely measured ones, most in nitrides, by 0.43 eV on average (at worst 1.15 too low). HSE06 did about as well. None was of a halogen or in HfO₂, ZrO₂ or Al₂O₃, and a measured barrier can include trapping or be along a harder direction. The search can miss a lower form or path. A second one, with other random starts and twice the effort, moved 3 of 97 barriers by over 0.1 eV. VASP, on the same structures, came within 0.02 eV of 18 r²SCAN barriers of closed-shell defects in hosts with a gap, on average, and 0.11 at worst.", "doubts": ["Some of these results are doubtful; see the notes after them."], "migration_barrier_eV": {"r2SCAN": 0.07, "HSE06": null}, "r2SCAN_barrier_is_for_travel": "in all three dimensions", "why_null": {"HSE06": "The lowest form slid away in the smaller cell, where HSE06's change is taken."}, "directions": {"about": "These are r²SCAN's as relaxed, and those by extent count from form A. Directions and planes are in the conventional cell, and stand for their equivalents, which together may span more dimensions than one path does. All but the lowest had a lighter search, and so are upper bounds.", "r2SCAN_barriers_by_extent_of_travel_eV": {"in all three dimensions": 0.09}}, "path": {"about": "Structures and energies here are r²SCAN's as relaxed, before the final single points, and energies count from form A. A letter stands for all of a form's copies by symmetry, and a hop may be taken either way. Up to five of the lowest forms are listed, with those on the path. Other atoms than those named may lie well off their sites.", "forms": {"A": {"r2SCAN_energy_eV": 0.0, "is": "Pd between the sites. Nearest to the guest are 3 Zn at 2.51 to 2.53 Å and 3 Se at 2.52 to 2.53 Å."}, "B": {"r2SCAN_energy_eV": 0.04, "is": "Pd between the sites. Nearest to the guest are 3 Zn at 2.47 to 2.48 Å and 3 Se at 2.56 to 2.57 Å."}}, "hops": [{"hop": 1, "between": ["A", "A"], "largest_moves": "Pd by 2.8 Å", "r2SCAN_energies_along_it_eV": [0.04, 0.04, 0.06, 0.09, 0.05, 0.01, 0.01, 0.0], "is_the_highest": true}, {"hop": 2, "between": ["A", "A"], "largest_moves": "Pd by 1.2 Å", "r2SCAN_energies_along_it_eV": [0.04, 0.04, 0.01, 0.04, 0.04]}], "a_sequence_of_hops_that_repeats": [1, 2], "at_the_highest_saddle": "Nearest to the guest are 4 Zn at 2.52 to 2.57 Å and 6 Se at 2.81 to 2.99 Å."}, "r2SCAN_as_relaxed_by_sites_in_the_supercell_eV": {"64": 0.07, "128": 0.09, "64, for the larger cell's form and saddle": 0.07}, "structures": {"about": "The cells are the host's r²SCAN ones. The atoms are those within 4.5 Å of the guest, in Å from it, as r²SCAN relaxed them. The saddle needn't lie beside the lowest form.", "space_group": "F-43m (216)", "conventional_cell_ang": [[5.666, 0.0, 0.0], [0.0, 5.666, 0.0], [0.0, 0.0, 5.666]], "supercell_ang": [[0.0, 11.332, 11.332], [11.332, 0.0, 11.332], [11.332, 11.332, 0.0]], "lowest_form": ["Pd 0.00 0.00 0.00", "Zn 2.43 0.45 0.45", "Se 1.04 -1.06 2.04", "Se 1.04 2.04 -1.06", "Zn -0.47 -2.44 0.45", "Zn -0.47 0.45 -2.44", "Se -2.04 -1.05 -1.05", "Se -1.85 1.84 1.84", "Zn -0.44 0.42 3.29", "Zn -0.44 3.29 0.42", "Zn -3.31 0.43 0.43", "Se 3.81 -0.98 -0.98", "Se 0.96 -3.82 -0.98", "Se 0.96 -0.98 -3.82", "Zn 2.36 -2.37 -2.37"], "highest_saddle": ["Pd 0.00 0.00 0.00", "Zn -1.51 -1.39 1.46", "Zn 1.46 -1.39 -1.51", "Zn 1.43 1.55 1.43", "Zn -1.46 1.53 -1.46", "Se -0.02 -2.81 -0.02", "Se -0.03 0.09 2.87", "Se 2.88 0.09 -0.03", "Se -2.92 0.09 -0.02", "Se -0.01 0.09 -2.92", "Se -0.02 2.99 -0.03"]}, "notes_on_the_results": {"doubts": ["The lowest form's or the saddle's largest moves, in the smaller cell and then in HSE06, add up to over 0.8 Å, so HSE06's value is less sure."]}, "warnings_in_any_run_including_those_set_aside": {"cutoff_below_recommended": "The cutoff of 420 eV is below the recommended 500 eV.", "lost_moment": "An atom or the cell lost its initial magnetic moment.", "barrier_in_doubt": "The path is highest at an end point, so it has no barrier, to the accuracy of force_tolerance.", "neb_end_point": "The last end point is roughly 0.002 eV above its minimum, with a residual force of 0.0408 eV/Å, so the barrier from this end point is underestimated."}, "run_times": ["a first look at one charge, with several r²SCAN relaxations side by side, in our DFT code (65 atoms): 948 s on 16 vCPUs (AMD EPYC).", "a stretch of the search, which is many r²SCAN relaxations and elastic bands, in our DFT code, 4 runs (65 to 129 atoms): 2,032 to 6,268 s each on 16 vCPUs (AMD EPYC).", "r²SCAN single point, in our DFT code, 2 runs (65 atoms): 79 to 92 s each on 16 vCPUs (AMD EPYC).", "r²SCAN single point, at the higher cutoff and on the finer mesh, in our DFT code, 4 runs (129 atoms): 220 to 249 s each on 16 vCPUs (AMD EPYC).", "relaxations in r²SCAN and then in HSE06, in our DFT code, 2 runs (65 atoms): 416 to 463 s each on 16 vCPUs (AMD EPYC).", "elastic bands in r²SCAN and then in HSE06, with their ends' relaxations, in our DFT code, 2 runs (65 atoms): 2,143 to 2,887 s each on 16 vCPUs (AMD EPYC).", "HSE06 single point, in our DFT code (65 atoms): 271 s on 16 vCPUs (AMD EPYC).", "r²SCAN single points that test a closed shell against spin-polarised states, in our DFT code (129 atoms): 603 s on 16 vCPUs (AMD EPYC).", "r²SCAN and HSE06 single points that test a closed shell against spin-polarised states, in our DFT code, 2 runs (65 atoms): 1,805 to 3,014 s each on 16 vCPUs (AMD EPYC, Intel Xeon)."]}